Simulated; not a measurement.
{"formula": "K3TaS4", "space_group": "Pnma", "property": "orbital make-up of the electronic states", "method": {"name": "r²SCAN+rVV10, with Löwdin's projections of the states", "program": "our DFT code", "known_error": "In our tests on 61 crystals, our DFT code and VASP agreed within 0.05 eV on a centre and 1 point on a share nine times in ten, but another choice of orbitals often changes a share by 10 to 60% of itself, and typically moves a centre by 0.1 eV, or by 0.3 for an early metal's d and 0.7 for a metal's p."}, "notes": ["Our DFT code projects the states on free atoms' orbitals, made orthogonal by Löwdin's method, and our own script averages over energy, so counts and shares are approximate.", "A shell's centre is the mean energy of the middle 80% of its filled states, over all its element's atoms, and its marks are the means around their 10% and 90% points. Its count includes its share of the bonds, so a formally empty shell has one too.", "Energies are from the valence-band top, and states are counted down to −17 eV. A shell may have gaps between its marks, so its centre is a mean and needn't be a level. Weight in a distant band can pull a mark far out, and the centre too.", "The shares of the highest filled and the lowest empty state are means over any states that are degenerate with them. Those within 0.3 eV can differ, since a flatter band nearby can outweigh that state.", "The rest of the states lies in shells that aren't named, such as most elements' outer s, or in no orbital, as between the atoms. Most metals' empty p shells aren't projected on, so their neighbours' counts and shares take in part of that weight.", "These states are calculated without spin–orbit coupling, which would split Ta 5d.", "The remaining notes are on the crystal's structure and ground state.", "The gap in r²SCAN+rVV10 is typically 20 to 30% too narrow, by our tests."], "values": {"filled_shells": {"K 3p": {"electrons_per_atom": 6.0, "centre_eV": -12.83, "lower_mark_eV": -13.1, "upper_mark_eV": -12.6}, "Ta 5d": {"electrons_per_atom": 3.7, "centre_eV": null, "lower_mark_eV": null, "upper_mark_eV": -1.7}, "S 3p": {"electrons_per_atom": 4.8, "centre_eV": -1.48, "lower_mark_eV": -2.6, "upper_mark_eV": -0.3}}, "shares_within_0.3_eV_of_the_valence_band_top_percent": {"S 3p": 97, "Ta 5d": 1, "the rest": 2}, "shares_within_0.3_eV_of_the_conduction_band_bottom_percent": {"Ta 5d": 60, "S 3p": 23, "the rest": 18}, "shares_of_the_highest_filled_state_percent": {"S 3p": 98, "the rest": 1}, "shares_of_the_lowest_empty_state_percent": {"Ta 5d": 62, "S 3p": 17, "the rest": 21}}, "structure": {"cell": {"a": 9.238, "b": 10.625, "c": 9.344}, "sites": [["K", "4c", 0.1347, 0.25, 0.0825], ["K", "8d", 0.0563, 0.5441, 0.2885], ["Ta", "4c", 0.2135, 0.25, 0.5139], ["S", "4c", 0.1917, 0.25, 0.7557], ["S", "4c", 0.4882, 0.25, 0.085], ["S", "8d", 0.1665, 0.5732, 0.9475]], "relaxed_in": "r²SCAN+rVV10", "starting_structure": "a measured one from the Crystallography Open Database"}, "ground_state": {"method": "r²SCAN+rVV10", "program": "our DFT code", "energy_above_hull_meV_per_atom": 0, "magnetic_order": "none"}, "notes_on_the_results": {"notes": ["Part of Ta 5d lies far down, among the s bands, which pull its lower mark down to −8.3 eV, and can pull its centre too, which comes out at −2.49 eV, so neither is given as a value.", "The highest energy at which K 3p holds most of the states is −12.63 eV, and the next band begins 0.75 eV above that."]}, "run_times": {"this_property": ["Our DFT code, r²SCAN+rVV10 single point with density of states (32 atoms, 3×3×3 k-mesh, 6×6×6 k-mesh for the density of states): 81 s on 16 vCPUs (AMD EPYC)."]}}